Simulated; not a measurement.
{"formula": "Y5Ru4Rh", "space_group": "P4/mmm", "property": "plasma frequency and Fermi velocity", "method": {"name": "r²SCAN", "program": "The DFT code and BoltzTraP2 26.3.1", "known_error": "In our tests on 28 metals, its plasma frequencies missed the measured ones by 13% in the median and were mostly too high, most of all in the magnets Fe and FeSn, at 1.7 and 2.6 times the measured."}, "notes": ["BoltzTraP2 interpolated the bands from 275 irreducible k-points. The sums over the Fermi surface are at 300 K, without spin–orbit coupling. The plasma frequency is Drude's, unscreened. All electrons are taken to have one mean free path λ, which isn't calculated. Correlations that make electrons heavier are left out."], "structure": {"cell": {"a": 3.398, "c": 16.959}, "sites": [["Y", "1a", 0, 0, 0], ["Y", "2g", 0, 0, 0.1993], ["Y", "2g", 0, 0, 0.398], ["Ru", "2h", 0.5, 0.5, 0.0998], ["Ru", "2h", 0.5, 0.5, 0.3008], ["Rh", "1d", 0.5, 0.5, 0.5]], "relaxed_in": "r²SCAN", "starting_structure": "a calculated one from the Alexandria database"}, "values": {"plasma_frequency_eV": 5.68, "rms_fermi_velocity_1e5_m_per_s": 6.87, "resistivity_times_mean_free_path_1e-16_ohm_m2": 11.0, "lowest_plasma_frequency_eV": 5.11, "highest_plasma_frequency_eV": 5.95, "resistivity_times_mean_free_path_along_best_axis_1e-16_ohm_m2": 9.75, "resistivity_times_mean_free_path_along_worst_axis_1e-16_ohm_m2": 14.8}, "ground_state": {"method": "r²SCAN", "program": "dft", "energy_above_hull_meV_per_atom": 22, "magnetic_order": "none"}, "notes_on_the_results": {"notes": ["The plasma frequency is 5.95 eV in the ab plane and 5.11 along c, with a root mean square of 5.68. On their own k-mesh, these sums have 0.51 states per eV and atom at the Fermi level.", "The resistivity times λ is 9.75 × 10⁻¹⁶ Ω m² in the ab plane and 14.8 along c, with a harmonic mean of 11.0."]}, "run_times": {"this_property": ["r²SCAN single point with band energies (10 atoms, 256 k-points, bands at 56 k-points): 24 s on 4 vCPUs (Intel Xeon).", "r²SCAN single point with band energies, 4 runs (10 atoms, 256 k-points): from 9 s (bands at 275 k-points) to 17 s (bands at 320 k-points) on 16 vCPUs (AMD EPYC), summing to 48 s.", "BoltzTraP2, band interpolation and Boltzmann transport, 3 runs (10 atoms, 11 bands): from 11 s (275 irreducible k-points) to 15 s (126 irreducible k-points) on 4 vCPUs (AMD EPYC), summing to 38 s.", "Together these used 17 vCPU-minutes."]}}